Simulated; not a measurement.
{"formula": "LiAc3Co2O9", "space_group": "P-3m1", "property": "band gap", "method": {"name": "HSE06, without phonons or spin–orbit coupling, but for the values that name the coupling", "program": "dft", "known_error": "In our tests on 44 magnetic insulators of 3d metals, HSE06 missed the measured gap, mostly an edge of absorption, by 0.7 eV on average, and was usually too wide."}, "notes": ["Whether the gap is direct is judged in the zone of the magnetic cell, which is twice as large as the crystal's primitive cell and folds its bands.", "That is with the moments along c, and is only an estimate, since a magnet's band edges may be other states in the two methods.", "The remaining notes are on the crystal's structure and ground state.", "r²SCAN+U can choose the wrong magnetic order, or give one to a crystal that really has none."], "caution": "The crystal's structure or ground state is in some doubt; see the notes after the results.", "values": {"band_gap_eV": 2.26, "gap_type": "indirect", "least_direct_gap_eV": 2.58, "band_gap_with_spin_orbit_eV": 2.11, "sizes_of_the_largest_moments_within_atomic_spheres_μB": {"Co": 1.04}}, "structure": {"cell": {"a": 5.49, "c": 6.745}, "sites": [["Li", "1a", 0, 0, 0], ["Co", "2d", "1/3", "2/3", 0.3296], ["Ac", "1b", 0, 0, 0.5], ["Ac", "2d", "1/3", "2/3", 0.8367], ["O", "3f", 0.5, 0, 0.5], ["O", "6i", 0.175, 0.825, 0.1768]], "relaxed_in": "r²SCAN+U (U = 2.3 eV on Co)", "starting_structure": "a calculated one from the Alexandria database"}, "ground_state": {"method": "r²SCAN+U", "program": "dft", "energy_above_hull_meV_per_atom": 0, "band_gap_eV": 1.22, "band_gap_with_spin_orbit_eV": 1.08, "magnetic_order": "antiferromagnetic"}, "notes_on_the_results": {"notes": ["The gap with spin–orbit coupling is HSE06's, less the 0.15 eV that the coupling takes from the gap in r²SCAN+U on this structure.", "The remaining notes are on the crystal's structure and ground state.", "The ground state's band edges weren't searched for again with spin–orbit coupling, so its gap with that may be too wide."]}, "run_times": {"this_property": ["HSE06 single point with band energies (30 atoms, 12 k-points, bands at 3 k-points, spin-polarised): 63 s on 32 vCPUs (Intel Xeon)."]}}